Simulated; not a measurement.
{"formula": "Nd2Zr2O7", "space_group": "Fd-3m", "property": "quasiparticle band gap", "method": {"name": "G₀W₀ from r²SCAN, without phonons or spin–orbit coupling", "program": "our DFT code", "known_error": "In our tests on 47 oxides of early transition metals, G₀W₀ from r²SCAN was nearly always too wide: by 0.3 eV on average against ten band gaps, and by 1.2 against 37 edges of absorption. With Ti, V or Cr that is probably partly because our basis is incomplete."}, "notes": ["The 4f electrons of Nd are held in the core, so this is the gap between the other bands, and any 4f level inside it is missed. There is no harder PAW file with that core, so every run has the usual one for Nd.", "Excitons absorb light below this gap: by some tens of meV in a covalent semiconductor, by up to several tenths of an eV in an oxide, and by 1 to 4 eV where molecular ions or separate groups, such as NO₂⁻ or VO₄³⁻, hold them.", "Our DFT code gives the quasiparticle levels, and our own scripts extrapolate them in plane waves and k-points and interpolate them onto a denser mesh of k-points.", "The remaining notes are on the crystal's structure and ground state.", "Nd is calculated as trivalent, with its 4f electrons held in the core, so their moment and levels are left out. Its PAW file is pslibrary's, regenerated with an added f projector that was set by agreement with VASP."], "caution": "The crystal's structure or ground state is in some doubt; see the notes after the results.", "structure": {"origin_choice": 2, "cell": {"a": 10.709}, "sites": [["Nd", "16c", 0, 0, 0], ["Zr", "16d", 0.5, 0.5, 0.5], ["O", "8a", 0.125, 0.125, 0.125], ["O", "48f", 0.4157, 0.125, 0.125]], "relaxed_in": "r²SCAN", "starting_structure": "a measured one from the Crystallography Open Database"}, "values": {"band_gap_eV": 5.6, "gap_type": "indirect, but nearly direct", "valence_top_at": "X", "conduction_bottom_at": "Γ", "least_direct_gap_eV": 5.66, "least_direct_gap_at": "Γ", "numerical_error_eV": 0.08, "quasiparticle_weight_at_valence_top": 0.77, "quasiparticle_weight_at_conduction_bottom": 0.82, "gap_between_the_same_states_in_r²SCAN_eV": 4.1, "gap_between_the_same_states_with_bare_exchange_eV": 13.9}, "ground_state": {"method": "r²SCAN", "program": "our DFT code", "energy_above_hull_meV_per_atom": 0, "band_gap_eV": 4.1, "magnetic_order_without_4f_moments": "none"}, "notes_on_the_results": {"notes": ["On 16 k-points, with the screening and the empty bands cut off at 100 eV, G₀W₀'s gap is an unconverged 5.19 eV. Extrapolating the mesh, from 8 and 16 points, changes that by 0.00 eV. Extrapolating the basis, by runs with harder PAW files and cutoffs of up to 260 eV on a coarser mesh, and by a remainder that is fitted to higher cutoffs in small cells, changes it by +0.40 eV. The numerical error is about ±0.08 eV, mostly from the basis.", "The remaining notes are on the crystal's structure and ground state.", "Learned potentials relaxed some other structures of this formula and put them higher, and DFT didn't calculate them, so one may still be lower."]}, "run_times": {"this_property": ["Our DFT code, G₀W₀@r²SCAN quasiparticle energies with their ground state, 5 runs (22 atoms): from 16 s (1 k-point, 785 bands, 100 eV screening cutoff) to 1.7 min (16 k-points, 785 bands, 100 eV screening cutoff) on 4 vCPUs (Intel Xeon), summing to 4.5 min.", "Our DFT code, G₀W₀@r²SCAN quasiparticle energies with their ground state (22 atoms, 1 k-point, 3,011 bands, 260 eV screening cutoff): 24 s on 16 vCPUs (Intel Xeon).", "Our DFT code, r²SCAN single point with band energies (22 atoms, 3×3×3 k-mesh, bands at 1 k-point): 11 s on 4 vCPUs (Intel Xeon).", "Together these used 25 vCPU-minutes."]}}